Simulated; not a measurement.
{"formula": "Na2ScPuO6", "space_group": "R-3", "property": "electric field gradients and quadrupole couplings", "method": {"name": "r²SCAN+U (U = 1 eV on Pu)", "program": "dft", "known_error": "In our tests on 74 crystals, none a known magnet or with a U, 83 quadrupole couplings lay typically 10% from the measured ones, but small ones can be far off, and in four salts with nearly degenerate d orbitals Fe's Mössbauer splittings were mostly 1.6 to 3 times too large."}, "notes": ["The gradients are for atoms at rest. Vzz is the tensor's principal value of largest size. A coupling is the size of eQVzz/h, for the isotope's tabulated quadrupole moment Q (Stone, IAEA, INDC(NDS)-0833, 2021).", "Spin–orbit coupling is left out, which can move the gradients at and beside Pu. In our tests it moved some heavy elements' by next to nothing, and Bi's in Bi₂Se₃ by over half.", "The gradients are those of the magnetic state, whose order, uneven filling of the orbitals or slight distortion can give a site a gradient or an asymmetry that the structure's symmetry forbids. Where it makes a site's atoms differ, the largest is given. An NQR line leaves out the hyperfine field of that order, which would split it.", "The remaining notes are on the crystal's structure and ground state.", "With spin–orbit coupling a gap in r²SCAN+U is usually too narrow, so it needn't be nearer the real one than the gap without.", "r²SCAN+U can choose the wrong magnetic order, or give one to a crystal that really has none."], "caution": "The crystal's structure or ground state is in some doubt; see the notes after the results.", "values": {"sites": {"Na": {"Vzz_1e21_V_per_m2": 1.15, "asymmetry": 0.0, "Vzz_axis": "along c", "isotope": "23Na", "quadrupole_coupling_size_MHz": 2.89, "highest_NQR_line_MHz": 1.44}, "Sc": {"Vzz_1e21_V_per_m2": 0.58, "asymmetry": 0.01, "isotope": "45Sc", "quadrupole_coupling_size_MHz": 3.09, "highest_NQR_line_MHz": 0.661}, "Pu": {"Vzz_1e21_V_per_m2": null}, "O": {"Vzz_1e21_V_per_m2": 5.02, "asymmetry": 0.11, "isotope": "17O", "quadrupole_coupling_size_MHz": 3.11, "highest_NQR_line_MHz": 0.93}}}, "structure": {"cell": {"a": 5.623, "c": 13.896}, "sites": [["Na", "6c", 0, 0, 0.2533], ["Sc", "3a", 0, 0, 0], ["Pu", "3b", 0, 0, 0.5], ["O", "18f", 0.0105, 0.424, 0.2488]], "relaxed_in": "r²SCAN+U (U = 1 eV on Pu)", "starting_structure": "a calculated one from the Alexandria database"}, "ground_state": {"method": "r²SCAN+U", "program": "dft", "energy_above_hull_meV_per_atom": 50, "magnetic_order": "antiferromagnetic"}, "notes_on_the_results": {"notes": ["In 10²¹ V/m², Vzz comes out as +2.22 (asymmetry 0.02) at Pu. That isn't given as a value, since the f shell may be partly filled, and this calculation can't be relied on for which of its orbitals are filled.", "The remaining notes are on the crystal's structure and ground state.", "The ground state's moments on plutonium are the spins alone, without the orbital moments that spin–orbit coupling brings. The real moments on plutonium, and their order, may be quite different, or they may vanish.", "The electrons with a U may settle in several states, and this is the lowest that a search found in this cell."]}, "run_times": {"this_property": ["r²SCAN+U single point with electric field gradients (20 atoms, 200 k-points, spin-polarised): 99 s on 16 vCPUs (Intel Xeon)."]}}